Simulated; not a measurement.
{"film": "amorphous In–Ga–Zn oxide (In:Ga:Zn = 2:1:2)", "defect": "one H in an oxygen vacancy", "method": "Plane-wave PAW DFT in VASP 6.6.1, with the potentials In_d, Ga_d_GW, Zn, O and H, at 450 eV, in a periodic amorphous cell of about 72 metal atoms, made self-consistent at the one k-point (¼, ¼, ¼). Each run begins with a rough one in PBEsol, which in a charged cell gives a BRMIX warning, as it starts from neutral atoms. Every run is a single point at a structure that r²SCAN relaxed in our DFT code, in a cell that a learned potential had quenched. A defect's structure is a minimum from a search about one site. It needn't be the lowest there, nor its charge the stable one. The cell has one defect for about 100 O, and a uniform background cancels any charge. Its O are matched to the perfect film's by the least movement, which also names any vacant site, and a distance from the defect is from the nearest of that site and its H. r²SCAN and LAK are meta-GGAs, and HSE06 is a screened hybrid. A shift is a core electron's binding energy, as XPS sees it, less its element's mean in the perfect cell. An initial-state shift has no hole, and is that of the depth of r²SCAN's 1s level, for the metals too. A shift with the hole comes from the cost in total energy of taking an electron from one atom's O 1s, In 3d, Ga 2p or Zn 2p shell and out of the cell, while the valence electrons relax, without spin, and the atoms and the other core electrons are held. That cost less the 1s level's depth is set against its mean over eight O, or two atoms of that metal, drawn at random from the perfect cell, and the difference is added to the initial-state shift. A defect's cell is aligned with the perfect one on the levels of the half of the atoms that lie furthest from the defect. The atoms described are any hydroxyl's O, the nearest metal to any H on metal and, where electrons are trapped, the nearby metal or pair of metals whose spheres gain most s electrons in r²SCAN. Beside an H, those must also match the metals that hold the electrons in our DFT code. If that leaves no O or no metal, the most changed one is added, which is that within 4 Å whose 1s level the defect moves most, up or down. In, Ga and Zn count as bonded to O within 2.65, 2.35 and 2.5 Å, and to H within 2.45, 2.2 and 2.25, and H to O within 1.3.", "film's_making": "The film is modelled by 7 cubic, periodic and stoichiometric cells of 161 atoms, with no surface and no hydrogen of their own. A learned potential cooled each from a melt, at 10 K/ps from 1,900 to 700 K, at no pressure. 1 more of this film's cells was dropped for beginning to crystallise. r²SCAN relaxed the cells to zero pressure, though a cube keeps a shear stress of about 1 GPa, and aged them: it put a vacancy (neutral, and +2) or a proton at each O, or a hydride beside each metal atom, relaxed, undid that and relaxed again, and kept any form that was over 0.04 eV lower with no O–O or metal–metal bond. A wider search can still find lower ones. A sputtered or ALD film isn't made so, and its structure may differ.", "known_errors": "An initial-state shift can have the wrong sign beside a defect: in our first 450 or so defects, r²SCAN's hole added 0.4 to 1.0 eV at a hydroxyl, and took 0.3 to 1.0 eV from a metal with trapped electrons, 0.2 ± 0.1 from a hydride's metal and 0.1 ± 0.2 from an O beside a vacancy. Beside a charged defect that was alone, with no free carriers, the shifts would be roughly 0.2 eV higher for each positive charge and lower for each negative one, which can be 100% of them, and that isn't added. The few drawn atoms leave the zero of the shifts with a hole unsure by about 0.04 eV, or 8% of a shift of 0.5 eV. In five defects' cells, a cutoff of 600 eV or four k-points moved r²SCAN's shifts by at most 0.01 eV, or 2% of their mean size. Between gases, such shifts were within about 5% of those of PySCF with all electrons, though each metal had only two or three gases. No larger cell was tried, and no second code has repeated a film.", "lab_check": "Against hydroxyls' measured O 1s shifts in eight crystalline hydroxides and oxyhydroxides, r²SCAN's were 14% (0.16 eV) off on average, mostly too small, which passes our bar of 25%. LAK's and HSE06's were 12% off. In amorphous InGaZnO₄, ZnGa₂O₄ and ZnAl₂O₄, seven separations of O 1s from a metal's line, less the same in that metal's own oxide, were 92% (0.23 eV) off in r²SCAN, which misses that bar, though the sources themselves scatter by 0.1 to 0.3 eV. The shifts of metal–metal bonds in GaSe and InSe had the right sign and were 33% too small, but are too few for a test. No shift at a vacancy or a hydride was checked.", "series": "XPS shifts: single H atoms in oxygen vacancies in amorphous In–Ga–Zn oxide (In:Ga:Zn = 2:1:2)", "cell": {"name": "cell 2, site 106", "atoms_with_no_defect": "In28 Ga14 Zn28 O91", "side_Å": 12.71, "film's_density_g/cm³": 6.03}, "charge": "−1", "hydrogen_is": "H on metal", "metals_about_the_vacant_site_in_the_perfect_film": "Ga2Zn", "atoms_within_4_Å_of_the_defect_or_described_below,_by_their_numbers_in_this_cell,_xyz_in_Å": "the vacant site: 0.09 0.00 -0.22; H 160: 0.00 0.00 0.00; Ga 38: 0.06 1.17 1.20; Zn 47: -1.07 -1.27 -0.53; Ga 30: 2.60 -0.47 -0.42; O 101: -1.61 1.90 0.88; O 114: 1.81 -1.89 0.53; O 152: 0.91 0.27 2.60; O 91: -2.27 -0.13 -1.71; Zn 62: 0.52 -1.74 2.12; O 115: 0.10 -2.34 -1.77; O 134: -1.50 -1.37 1.95; O 143: 2.15 0.01 -2.20; O 78: -0.20 2.52 -1.66; O 126: 1.13 2.69 1.11; In 10: -2.29 1.94 -1.12; In 12: 0.92 1.47 -3.09; In 25: 3.08 2.00 0.18; O 116: -2.46 -2.79 -0.56; Zn 48: 0.67 3.75 -0.53; In 20: 1.08 -3.72 -0.39; Zn 58: -1.69 -0.54 -3.62; O 147: -0.09 -3.66 1.38; O 73: 0.15 -0.23 -4.16", "about_this_form": ["A wider search in r²SCAN has since found a lower form at this site and charge.", "In r²SCAN this form's highest filled level lies over the conduction edge or within 0.3 eV of it, so in a larger cell the band may take its electrons.", "Its H is bonded as at charge +1, and metals nearby trap the two further electrons. Except in Ga-rich films with no In, such forms nearly always lie over their site's form at +1 in HSE06, even with the Fermi level at the conduction edge.", "The film doesn't go back once this defect is undone, so its changes include a lasting rearrangement."], "atoms": [{"line": "O 1s of atom 143", "is": "the most changed O within 4 Å", "neighbours_(and_how_many_O_each_metal_has)": "Ga at 1.84 Å (4 O), Ga at 1.90 Å (3 O), In at 2.10 Å (5 O)", "from_the_defect_Å": 2.87, "in_the_perfect_film": "Ga at 1.85 Å (4 O), Zn at 2.02 Å (4 O), Ga at 2.13 Å (5 O), In at 2.25 Å (5 O)", "moved_from_there_Å": 0.25, "initial-state_shift_in_r²SCAN_eV": 0.02, "of_which_the_change_from_the_perfect_film_eV": -0.87, "shift_with_the_hole_eV": {"r²SCAN": 0.12, "LAK": 0.11, "HSE06": 0.13}}, {"line": "Ga 2p of atom 38", "is": "the nearest metal to an H on metal", "neighbours": "O at 1.85, 1.86 and 1.87 Å; H at 1.67 Å; nearest metal Zn at 3.08 Å", "from_the_defect_Å": 1.67, "in_the_perfect_film": "O at 1.83, 1.85, 1.87 and 1.88 Å; nearest metal Zn at 3.07 Å", "moved_from_there_Å": 0.2, "initial-state_shift_in_r²SCAN_eV": 0.44, "of_which_the_change_from_the_perfect_film_eV": 0.49, "shift_with_the_hole_eV": {"r²SCAN": 0.2, "LAK": 0.19, "HSE06": 0.2}}, {"line": "In 3d of atom 25", "is": "a metal with a share of the trapped electrons", "neighbours": "O at 2.09, 2.16, 2.26 and 2.30 Å; nearest metal Ga at 2.59 Å", "from_the_defect_Å": 3.62, "in_the_perfect_film": "O at 2.10, 2.13, 2.15, 2.22 and 2.28 Å; nearest metal Zn at 3.02 Å", "moved_from_there_Å": 1.51, "s_electrons_gained_in_r²SCAN": 0.15, "initial-state_shift_in_r²SCAN_eV": 0.17, "of_which_the_change_from_the_perfect_film_eV": -0.16, "shift_with_the_hole_eV": {"r²SCAN": -0.26, "LAK": -0.29, "HSE06": -0.32}}, {"line": "Ga 2p of atom 30", "is": "a metal with a share of the trapped electrons", "neighbours": "O at 1.88, 1.90 and 1.92 Å; nearest metal In at 2.59 Å", "from_the_defect_Å": 2.57, "in_the_perfect_film": "O at 1.82, 1.84, 1.85 and 1.86 Å; nearest metal In at 3.01 Å", "moved_from_there_Å": 1.57, "s_electrons_gained_in_r²SCAN": 0.1, "initial-state_shift_in_r²SCAN_eV": 0.15, "of_which_the_change_from_the_perfect_film_eV": -0.03, "shift_with_the_hole_eV": {"r²SCAN": -0.42, "LAK": -0.49, "HSE06": -0.44}}], "other_atoms_within_4_Å": {"columns": "the atom (and its neighbours), its distance from the defect in Å, its initial-state shift in r²SCAN, and the change in that from the perfect film, in eV", "rows": ["Zn 47 (3 O and 1 H, was 4 O) 1.75 0.71 0.38", "O 101 (InGaZn) 2.64 -0.04 0.00", "O 114 (In2GaZn) 2.67 0.18 -0.07", "O 152 (Ga2Zn) 2.77 0.21 0.04", "O 91 (In2Zn2) 2.79 0.42 0.34", "Zn 62 (5 O) 2.79 0.04 -0.27", "O 115 (In2Zn2, was In2GaZn) 2.80 -0.38 -0.39", "O 134 (In2Zn, was In2Zn2) 2.82 0.12 -0.23", "O 78 (In3Zn) 2.92 0.13 -0.02", "O 126 (In2GaZn, was InGaZn) 3.12 0.09 0.27", "In 10 (5 O, was 6 O) 3.20 -0.04 -0.10", "In 12 (5 O) 3.33 0.35 -0.07", "O 116 (In4Zn) 3.76 -0.08 0.06", "Zn 48 (4 O) 3.81 0.49 0.28", "In 20 (6 O) 3.85 -0.22 -0.06", "Zn 58 (4 O) 3.87 0.17 0.06", "O 147 (In2Zn2) 3.92 -0.56 -0.20", "O 73 (InGaZn2) 3.95 0.03 -0.03"]}, "initial-state_shifts_in_r²SCAN_of_the_cell's_90_O": {"mean_change_from_the_perfect_film_of_the_12_within_4_Å_eV": -0.09, "greatest_eV": {"here": 0.85, "at_the_same_sites_in_the_perfect_film": 0.9}, "number_over_+0.8_eV": {"here": 1, "at_the_same_sites_in_the_perfect_film": 1}}, "rough_addition_to_the_shifts_beside_the_defect_if_it_were_alone,_with_no_background_or_free_carriers,_as_a_point_charge_in_the_film's_calculated_static_permittivity_eV": -0.2, "mean_seconds_for_one_hole_on_16_vCPUs,_with_the_last_two_starting_from_r²SCAN's_orbitals": {"the start in PBEsol": 224, "r²SCAN": 347, "LAK": 500, "HSE06": 2484}, "run_times": ["r²SCAN ground state, with core levels and field gradients, in VASP, 2 runs (161 atoms): 639 to 845 s each on 16 vCPUs (AMD EPYC, Intel Xeon).", "single points with a core hole in r²SCAN, then LAK, then HSE06, in VASP, 4 runs (161 atoms): 2,484 to 4,424 s each on 16 vCPUs (AMD EPYC, Intel Xeon).", "LAK ground state, with core levels and field gradients, in VASP (161 atoms): 753 s on 16 vCPUs (AMD EPYC).", "HSE06 ground state, with core levels and field gradients, in VASP (161 atoms): 3,206 s on 16 vCPUs (AMD EPYC)."]}